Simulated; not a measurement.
{"formula": "Na5Al(PO4)2F2", "space_group": "P-3", "property": "lattice thermal conductivity", "of": {"temperature_K": 600}, "method": {"name": "the phonons' Boltzmann equation with three-phonon, four-phonon and isotope scattering, and wave-like tunnelling between branches, on forces from r²SCAN", "program": "The DFT code, phono3py 4.13 and FourPhonon 1.3, with our own scripts for the force constants", "known_error": "In our tests near 300 K, some in PBEsol, crystals that were too anharmonic for this method or had imaginary modes came out at 0.3 to 4 times the measured value."}, "notes": ["The crystal is taken as perfectly ordered, and any mixing of its elements on one kind of site, as in a solid solution, would usually lower the conductivity, and greatly if their masses differ widely.", "An element's sites are numbered in the order in which the structure lists them.", "Wavevectors q are in the reciprocal axes of the conventional cell.", "The remaining notes are on the crystal's structure and ground state.", "The gap in r²SCAN is typically 20 to 30% too narrow, by our tests."], "caution": "Some of these results are doubtful; see the notes after them.", "structure": {"cell": {"a": 10.439, "c": 6.58}, "sites": [["Na", "1a", 0, 0, 0], ["Na", "1b", 0, 0, 0.5], ["Na", "2d", "1/3", "2/3", 0.0862], ["Na", "2d", "1/3", "2/3", 0.5249], ["Na", "3e", 0.5, 0, 0], ["Na", "6g", 0.1452, 0.3152, 0.2666], ["Al", "3f", 0.5, 0, 0.5], ["P", "6g", 0.1843, 0.3705, 0.75], ["O", "6g", 0.0787, 0.6498, 0.7018], ["O", "6g", 0.0975, 0.201, 0.7436], ["O", "6g", 0.1277, 0.4316, 0.5782], ["O", "6g", 0.1746, 0.4316, 0.9562], ["F", "6g", 0.1376, 0.6176, 0.3105]], "relaxed_in": "r²SCAN", "starting_structure": "a calculated one from the Materials Project"}, "values": {"conductivity_W_per_m_K": null}, "ground_state": {"method": "r²SCAN", "program": "dft", "energy_above_hull_meV_per_atom": 0, "magnetic_order": "none"}, "notes_on_the_results": {"notes": ["The conductivity isn't settled, since at 600 K the calculated widths of its phonons are on average 11.1% of their frequencies, and we trust this perturbation theory only up to 8%. Without four-phonon scattering, whose calculated rates are unsure once they are so high, the mean width would be 6.7%. The fitted force constants give no imaginary phonon.", "The solution itself came to 1.15 W/(m K), as a mean over directions. That and the figures below may be far off, and count as no values. In our tests, crystals that were too anharmonic mostly came out at 0.4 to 0.9 times their measured conductivities, but CuI at 4 times. The force constants were fitted to the forces in 48 randomly displaced supercells, with Born charges found by perturbation theory with r²SCAN.", "By direction, the solution came to 1.18 W/(m K) in the plane of a and b, and 1.09 along c.", "The heat capacity is 3.23 MJ/(m³ K). In displacements as large as classical thermal motion's, the cubic forces are 20% of the harmonic ones. The strongest bonds set that figure, which says little of a loosely held atom. Over all the modes, most of which carry little heat, the phonons' widths are on average 11.1% of their frequencies, and would be 6.7% without four-phonon scattering. Four-phonon collisions make 28% of the scattering of those that carry the heat.", "Half of the heat is carried by phonons below 54 cm⁻¹, and nine tenths below 489, in a spectrum that reaches 1167 and whose widest gap runs from 662 to 969. Half is carried by free paths of over 3.4 nm, in modes that hold 0.39% of the heat capacity. Half is carried by phonons that are faster than 3.0 km/s, and half by those that live longer than 0.90 ps. These medians follow whichever modes still carry the heat, so more scattering can raise them.", "By frequency, in steps of 200 cm⁻¹ from zero, the shares of the heat are 80, 7, 6, 2, 0 and 6%. By branch, counted from the lowest at each wavevector, the first 6 carry 24, 34, 3, 1, 1 and 1%, and the other 156 together 36%.", "These are the 8 modes with the largest shares of the heat on this mesh of 63 wavevectors, each with its number of equivalent wavevectors, its frequency, speed and lifetime, and their joint share: branch 2 at q = (1/3, 0, 0), ×6, 50 cm⁻¹, 3.6 km/s, 1.6 ps, 11.8%; branch 1 at q = (1/3, 0, 0), ×6, 42 cm⁻¹, 3.0 km/s, 1.3 ps, 7.0%; branch 2 at q = (0, 1/3, 1/7), ×6, 55 cm⁻¹, 3.4 km/s, 1.3 ps, 6.6%; branch 1 at q = (1/3, 0, 1/7), ×6, 51 cm⁻¹, 3.3 km/s, 1.2 ps, 5.8%; branch 2 at q = (1/3, 0, 1/7), ×6, 53 cm⁻¹, 3.2 km/s, 1.2 ps, 5.5%; branch 1 at q = (0, 0, 1/7), ×2, 28 cm⁻¹, 3.7 km/s, 3.9 ps, 5.2%; branch 2 at q = (0, 0, 1/7), ×2, 28 cm⁻¹, 3.7 km/s, 3.9 ps, 5.2%; branch 1 at q = (0, 1/3, 1/7), ×6, 51 cm⁻¹, 3.3 km/s, 0.77 ps, 3.7%. The modes nearest Γ also stand for the longer waves that the mesh misses, so their shares, and those of the lowest frequencies, depend on the mesh. The four-phonon rates are sampled at random, so the lifetime and share of a mode that is scattered mostly that way can be far off.", "It would be 11% higher without four-phonon scattering, the same with one isotope of each element, and 1% higher by relaxation times. Tunnelling between modes gives 79% of it, or 0.90 W/(m K), which is left out of the shares of the heat above. Our own correction for the longest sound waves, which phono3py's mesh samples poorly, gives 4% of the conductivity. In grains of 100 nm, whose walls scatter every phonon, it is 1.14 W/(m K), or 99% as much. That includes 0.90 W/(m K) of tunnelling, which was calculated again with the walls' scattering added to the modes' widths. Of the heat in those grains, tunnelling aside, half is carried below 54 cm⁻¹ and nine tenths below 500, and the lowest three branches carry 59%. With tunnelling, the conductivity within such a grain is 1.17 W/(m K) along a, 1.17 along b and 1.07 along c. Tunnelling isn't calculated again for the mean values without four-phonon scattering and with one isotope of each element, but is held at 0.90 W/(m K).", "By the fitted force constants, the lowest optical mode at Γ is 83 cm⁻¹, moving the atoms mostly perpendicular to c, with 79% of its kinetic energy on O (30% on O2 and 24% on O1) and 14% on Na; and the lowest mode of the waves that double the cell, at M, is 56 cm⁻¹, with 33% of its kinetic energy on O (11% on O3 and 10% on O4), 33% on Na (11% on Na6), 15% on P and 12% on F. A mode can be low because its atoms are heavy, so these shares needn't show which atom is held most loosely.", "At 600 K its phonons are strongly damped. Heat then also shifts their frequencies, which is left out, and can change the value by a third or more.", "A separate calculation of its harmonic spectrum, by frozen waves, found no imaginary mode at its own wavevectors."]}, "run_times": {"this_property": ["Drawing of randomly displaced supercells: 5 s on 4 vCPUs (AMD EPYC).", "r²SCAN single point, 52 runs: from 9 s (162 atoms, 2 k-points) to 2.0 min (270 atoms, 2 k-points) on 16 vCPUs, summing to 34 min.", "r²SCAN DFPT permittivity and Born charges with their ground state (54 atoms, 18 k-points, further k-points of its own for the field's response): 69 s on 16 vCPUs (Intel Xeon).", "phono3py and FourPhonon, phonon Boltzmann transport with three-phonon scattering and randomly sampled four-phonon processes, after a fit of force constants to given forces (54 atoms, 63 three-phonon q-points): 17 min on 16 vCPUs (Intel Xeon).", "Together these used 14 vCPU-hours."]}}